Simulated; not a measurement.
{"formula": "Ti5WRu6", "space_group": "Immm", "property": "optical response and colour of a metal", "method": {"name": "r²SCAN", "program": "dft", "known_error": "In our tests on 21 metals, its reflectance near 633 nm missed the measured one by 4 percentage points in the median, but by 19 to 28 in copper, TiN and AuAl₂, and in an earlier test by 38 in VN."}, "notes": ["The spectrum is that of independent particles, without local fields or spin–orbit coupling. The free electrons' damping isn't calculated, but taken as 0.1 eV. The transitions between bands are smeared by 0.1 eV, and their lifetimes, which would smooth peaks and dips, are left out.", "A reflectance is a flat surface's at normal incidence, and the colour is that of its mirror reflection in daylight. They and ε are means over polarisations. The film is free-standing and has that mean ε, and the sunlight is AM1.5G. The sphere is far smaller than the wavelength, and a value for a range is a mean over photon energy.", "The lowest plasmon is taken as the first energy at which ε₁ rises through zero with an ε₂ under 2, or under 5 if that zero is sharp. The strongest peak of energy loss can lie far higher. Over 8 eV ε₁ often grazes zero, so the plasmon can be many eV wide, and another zero could have counted. Its energy hasn't been tested against measurement."], "structure": {"cell": {"a": 4.34, "b": 6.144, "c": 13.021}, "sites": [["Ti", "2a", 0, 0, 0], ["Ti", "4i", 0, 0, 0.3355], ["Ti", "4j", 0.5, 0, 0.1683], ["W", "2d", 0.5, 0, 0.5], ["Ru", "4h", 0, 0.2527, 0.5], ["Ru", "8l", 0, 0.249, 0.1666]], "relaxed_in": "r²SCAN", "starting_structure": "a calculated one from the Alexandria database"}, "values": {"unscreened_plasma_energy_of_free_electrons_eV": 3.7, "least_unscreened_plasma_energy_over_polarisations_eV": 3.45, "polarisation_of_plasmon_and_onset": "along b", "lowest_plasmon_eV": 10.69, "interband_onset_eV": null, "reflectance_percent": {"450 nm": 64, "550 nm": 59, "633 nm": 57, "650 nm": 56}, "permittivity_at_633_nm": {"ε1": 24, "ε2": 33}, "interband_ε2": {"0.5 eV": 71, "0.75 eV": 40, "1 eV": 23, "1.25 eV": 20, "1.5 eV": 23, "2 eV": 34, "3 eV": 30, "5 eV": 15}, "colour_CIELAB": {"L*": 81, "a*": 1, "b*": -4, "C*": 4}, "sunlight_absorbed_by_an_opaque_piece_percent": 42, "daylight_through_a_10_nm_film_percent": 11, "width_of_hyperbolic_range_eV": 0.0, "absorption_of_a_small_sphere_in_water_um2_per_um3": {"400 to 700 nm": 6.3, "700 to 1350 nm": 3.7}, "mean_interband_ε2_from_800_to_2500_nm": 32}, "ground_state": {"method": "r²SCAN", "program": "dft", "energy_above_hull_meV_per_atom": 53, "magnetic_order": "none"}, "notes_on_the_results": {"notes": ["The free electrons' plasma energy is 3.70 eV (3.6 along a, 4.0 along b and 3.5 along c). The plasmon is given for light polarised along b, where the crystal conducts best. That polarisation's ε₁ first rises through zero at 0.95 eV, but with an ε₂ of 28 that is too damped to count as a plasmon. The lowest zero that is sharp, or has little loss, is the plasmon at 10.69 eV.", "Up to 8 eV, the mean ε₂ of the transitions between bands has a local peak of 42 at 2.6 eV. For light polarised along b, the ε₂ of the transitions between bands is already over 1 at 0.3 eV, the lowest energy that is looked at, so no onset is given. A clear window, in which it stays under 1 just above the plasmon, is looked for only where the plasmon lies under 5 eV.", "Between 0.5 and 5 eV, a small sphere of it in water absorbs with its most prominent peak at 1.06 eV, where its cross-section for each volume is 4.4 μm² per μm³ and ε is 4.2 + 23i for the polarisation that absorbs most. By 5 eV that cross-section has risen further, to 28. The sphere's plasmon needs ε₁ near −3.5 and a small ε₂.", "From 3.54 eV to 3.73 eV, ε₁ is negative for one polarisation and positive for another. But to count as hyperbolic it has to be larger in size than ε₂ in both, and no such range is 0.05 eV wide. Within that stretch it comes nearest at 3.64 eV, where ε is −0.65 + 24i along a, 0.55 + 24i along b and −0.33 + 24i along c."]}, "run_times": {"this_property": ["r²SCAN single point with independent-particle optics (12 atoms, 360 k-points, 180-point k-mesh for the optics, 200 bands, k·p interpolation between the k-points): 5.6 min on 4 vCPUs (Intel Xeon)."]}}